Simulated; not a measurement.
{"formula": "CrSbS4", "space_group": "C2/m", "property": "magnetic ordering temperature, exchange couplings and magnons", "method": {"name": "r²SCAN linear response, with a classical Monte Carlo", "program": "The DFT code and UppASD 6.0.2"}, "notes": ["The spins are turned slightly, with all the electrons free to relax, and the energy is mapped on E = −Σ J e·e over pairs of unit vectors, so a positive J favours parallel spins.", "The magnons are from linear spin-wave theory without anisotropy.", "The Curie–Weiss temperature is much rougher than an ordering temperature, and can have the wrong sign where couplings compete.", "A coupling's neighbours are the number of such pairs that an atom of its first site has, on average.", "With the same couplings, quantum spins S would have mean-field and Curie–Weiss temperatures (S + 1)/S times as large as these classical ones.", "The values leave out spin–orbit coupling.", "The remaining notes are on the crystal's structure and ground state.", "Without a U, the gap in r²SCAN+rVV10 of a compound with moments on an open d shell can be several times too narrow.", "r²SCAN+rVV10 can choose the wrong magnetic order, or give one to a crystal that really has none."], "caution": "Some of these results are doubtful; see the notes after them.", "values": {"neel_temperature_K": 109, "mean_field_temperature_K": 220, "curie_weiss_temperature_K": -114, "model_keeps_the_order": true, "magnon_bandwidth_meV": 52, "fastest_magnon_speed_km_per_s": 28, "slowest_magnon_speed_km_per_s": 2.3, "mean_spins_with_what_they_induce_μB": {"Cr": 2.91}, "chief_couplings": [{"pair": "Cr–Cr", "distance_Å": 3.55, "neighbours": 2, "spins": "parallel", "J_meV": 8.1}, {"pair": "Cr–Cr", "distance_Å": 6.09, "neighbours": 2, "spins": "opposed", "J_meV": -16.7}, {"pair": "Cr–Cr", "distance_Å": 7.05, "neighbours": 4, "spins": "opposed", "J_meV": -2.2}, {"pair": "Cr–Cr", "distance_Å": 7.09, "neighbours": 2, "spins": "parallel", "J_meV": -1.2}, {"pair": "Cr–Cr", "distance_Å": 9.38, "neighbours": 4, "spins": "opposed", "J_meV": -0.14}]}, "structure": {"cell": {"a": 11.88, "b": 3.547, "c": 6.092, "beta": 99.84}, "sites": [["Cr", "2a", 0, 0, 0], ["Sb", "2d", 0, 0.5, 0.5], ["S", "4i", 0.1228, 0, 0.3585], ["S", "4i", 0.3854, 0, 0.1198]], "relaxed_in": "r²SCAN+rVV10", "starting_structure": "a calculated one from the Alexandria database"}, "ground_state": {"method": "r²SCAN+rVV10", "program": "dft", "energy_above_hull_meV_per_atom": 19, "magnetic_order": "antiferromagnetic"}, "notes_on_the_results": {"notes": ["In this calculation it is an insulator.", "All of one atom's couplings add up to: Cr +56.8 meV. In such a sum each counts as positive where it favours this order. The model fades them out between 7 and 14 Å, and each sum is of the faded ones, though the chief couplings are given whole. In the model, parallel spins lie 43 meV per spin above this order, with the structure held.", "In the model this order is stable against every small turn, so no spiral, canting or other order lies lower.", "In one direction its order has next to no stiffness, since its layers or chains are hardly coupled or since couplings cancel, and a lone layer or chain of such spins never quite orders. So the Monte Carlo's figure is only an estimate: the temperature at which the order spreads across the finite sample that was simulated, or across one of its layers. Whether and where the real crystal orders would depend on its anisotropy and on quantum fluctuations, which are left out.", "The response is on a k-mesh of 135 points, with a smearing of 0.05 eV.", "For Cr, Mn, Fe and Ni, r²SCAN's couplings are usually too strong (judging by Alaei et al., arXiv:2504.15764). Classical spins order too low, which partly hides that in the temperature."]}, "run_times": {"this_property": ["r²SCAN single point (12 atoms, 80 k-points, spin-polarised, light settings): 7 s on 4 vCPUs (AMD EPYC).", "r²SCAN single point with exchange couplings (12 atoms, 135 k-points, spin-polarised): 1.9 min on 16 vCPUs (Intel Xeon).", "UppASD, classical Heisenberg Monte Carlo temperature scan with the model's ground state and spin waves (2 spins and 90 couplings per cell, supercells of some thousands of spins): 2.0 min on 2 vCPUs (AMD EPYC).", "Together these used 35 vCPU-minutes."]}}